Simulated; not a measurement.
{"formula": "BaGaGe", "space_group": "P6_3/mmc", "property": "Bader charges", "method": {"name": "r²SCAN, with Bader's analysis of the density", "program": "our DFT code", "known_error": "In our tests on over 100 crystals, our DFT code's and VASP's mean charges of an element differed by 0.01 e in the median, and by about 0.3 e at most, in perchlorates, where our DFT code's match a calculation with all the electrons."}, "notes": ["A Bader charge is not an oxidation state: in a salt it's usually smaller, and in an alloy it also counts how the atoms share the space.", "Our own script averages the atoms' charges, and gives any maximum of the density on a bond between two like atoms of a non-metal or metalloid to those atoms.", "Electrons between the atoms, as in an electride, count as an atom's unless the density has a maximum there."], "structure": {"cell": {"a": 4.33, "c": 20.593}, "sites": [["Ba", "2a", 0, 0, 0], ["Ba", "2b", 0, 0, 0.25], ["Ga", "4f", "1/3", "2/3", 0.1351], ["Ge", "4f", "1/3", "2/3", 0.6165]], "relaxed_in": "r²SCAN", "starting_structure": "a calculated one from the Materials Project"}, "values": {"mean_charges_e": {"Ba": 1.2, "Ga": -0.28, "Ge": -0.91}, "mean_basin_volumes_Å3": {"Ba": 29.1, "Ga": 24.5, "Ge": 30.0}}, "ground_state": {"method": "r²SCAN", "program": "our DFT code", "energy_above_hull_meV_per_atom": 0, "magnetic_order": "none"}, "notes_on_the_results": {"notes": ["The remaining notes are on the crystal's structure and ground state.", "An estimate puts this formula's other structure higher. It rests on a stored DFT result in our DFT code's r²SCAN+rVV10, shifted by a fit to the scale of our DFT code's r²SCAN. Only the shift depends on a structure that a learned potential relaxed."]}, "run_times": {"this_property": ["Our DFT code, r²SCAN single point with Bader charges (12 atoms, 432 k-points): 27 s on 4 vCPUs (AMD EPYC)."]}}